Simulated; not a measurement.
{"formula": "Y2(SO4)3", "space_group": "R-3c", "property": "infrared spectrum", "method": {"name": "r²SCAN, from the harmonic vibrations at Γ and the Born charges", "program": "dft", "known_error": "In our tests of r²SCAN on 200 measured infrared and Raman lines of 41 crystals, half of the frequencies were within 1.6% and nine in ten within 7%, soft ones worst, but no intensity was compared with a measurement."}, "notes": ["By symmetry, the optical modes are 8A1g + 17Eg, seen in Raman spectra alone; 8A2u + 16Eu, seen in infrared spectra alone; and 8A1u + 9A2g, seen in neither.", "Only a few kinds of bond are examined in naming a mode's motion, so it may also stretch others.", "The lines are at their harmonic, transverse frequencies. Stability away from Γ wasn't calculated. Intensities are areas, averaged over directions and for a mole of the formula as it's written. A relative one has the largest as 100, and is null where symmetry forbids the line. Brackets give the direction of the field that is absorbed. Only the main shares of the kinetic energy are given.", "The remaining notes are on the crystal's structure and ground state.", "The gap in r²SCAN is typically 20 to 30% too narrow, by our tests."], "caution": "Some of these results are doubtful; see the notes after them.", "structure": {"cell": {"a": 9.215, "c": 23.733}, "sites": [["Y", "12c", 0, 0, 0.1433], ["S", "18e", 0.2844, 0, 0.25], ["O", "36f", 0.0278, 0.207, 0.2], ["O", "36f", 0.0308, 0.2158, 0.908]], "relaxed_in": "r²SCAN", "starting_structure": "a calculated one from the Materials Cloud three-dimensional crystals database, as copied in the data set Massive Atomic Diversity"}, "values": {"infrared_active_lines": 24, "strongest_line_cm-1": 1117, "its_intensity_km_per_mol": 8131, "total_intensity_km_per_mol": 15009, "highest_polar_longitudinal_frequency_cm-1": 1273, "lines": [{"frequency_cm-1": 28, "symmetry": "A2g", "relative_intensity": null, "raman_active": false, "kinetic_energy": "O 99%", "motion": "turns SO₄ groups"}, {"frequency_cm-1": 29, "symmetry": "Eg", "relative_intensity": null, "raman_active": true, "kinetic_energy": "O 92%", "motion": "turns SO₄ groups"}, {"frequency_cm-1": 65, "symmetry": "Eu (⊥ c)", "relative_intensity": 0, "raman_active": false, "kinetic_energy": "O 90%", "motion": "turns SO₄ groups"}, {"frequency_cm-1": 78, "symmetry": "Eg", "relative_intensity": null, "raman_active": true, "kinetic_energy": "O 89%", "motion": "turns SO₄ groups"}, {"frequency_cm-1": 82, "symmetry": "A1g", "relative_intensity": null, "raman_active": true, "kinetic_energy": "O 68%, Y 31%", "motion": "turns SO₄ groups"}, {"frequency_cm-1": 89, "symmetry": "Eg", "relative_intensity": null, "raman_active": true, "kinetic_energy": "O 55%, S 25%, Y 20%", "motion": "shifts SO₄ groups"}, {"frequency_cm-1": 90, "symmetry": "A2g", "relative_intensity": null, "raman_active": false, "kinetic_energy": "O 52%, S 29%, Y 19%", "motion": "shifts SO₄ groups"}, {"frequency_cm-1": 92, "symmetry": "A2u (∥ c)", "relative_intensity": 0, "raman_active": false, "kinetic_energy": "O 97%", "motion": "turns SO₄ groups"}, {"frequency_cm-1": 99, "symmetry": "A1u", "relative_intensity": null, "raman_active": false, "kinetic_energy": "O 88%", "motion": "turns SO₄ groups"}, {"frequency_cm-1": 102, "symmetry": "A1g", "relative_intensity": null, "raman_active": true, "kinetic_energy": "O 55%, Y 25%, S 20%"}, {"frequency_cm-1": 107, "symmetry": "Eg", "relative_intensity": null, "raman_active": true, "kinetic_energy": "O 45%, Y 34%, S 22%", "motion": "shifts SO₄ groups"}, {"frequency_cm-1": 112, "symmetry": "Eu (⊥ c)", "relative_intensity": 0, "raman_active": false, "kinetic_energy": "O 60%, S 21%, Y 20%", "motion": "shifts SO₄ groups"}, {"frequency_cm-1": 115, "symmetry": "A2u (∥ c)", "relative_intensity": 0, "raman_active": false, "kinetic_energy": "O 66%, S 27%", "motion": "shifts SO₄ groups"}, {"frequency_cm-1": 123, "symmetry": "Eg", "relative_intensity": null, "raman_active": true, "kinetic_energy": "O 91%", "motion": "turns SO₄ groups"}, {"frequency_cm-1": 125, "symmetry": "Eu (⊥ c)", "relative_intensity": 0, "raman_active": false, "kinetic_energy": "O 89%", "motion": "turns SO₄ groups"}, {"frequency_cm-1": 132, "symmetry": "A2g", "relative_intensity": null, "raman_active": false, "kinetic_energy": "O 92%", "motion": "turns SO₄ groups"}, {"frequency_cm-1": 146, "symmetry": "Eu (⊥ c)", "relative_intensity": 0, "raman_active": false, "kinetic_energy": "O 92%", "motion": "turns SO₄ groups"}, {"frequency_cm-1": 153, "symmetry": "A2u (∥ c)", "relative_intensity": 0, "raman_active": false, "kinetic_energy": "O 86%", "motion": "turns SO₄ groups"}, {"frequency_cm-1": 185, "symmetry": "A2g", "relative_intensity": null, "raman_active": false, "kinetic_energy": "Y 78%, O 20%"}, {"frequency_cm-1": 195, "symmetry": "Eu (⊥ c)", "relative_intensity": 1, "raman_active": false, "kinetic_energy": "Y 69%, O 27%"}, {"frequency_cm-1": 212, "symmetry": "Eg", "relative_intensity": null, "raman_active": true, "kinetic_energy": "O 78%, S 18%", "motion": "shifts SO₄ groups"}, {"frequency_cm-1": 223, "symmetry": "Eu (⊥ c)", "relative_intensity": 0, "raman_active": false, "kinetic_energy": "O 72%, S 17%", "motion": "shifts SO₄ groups"}, {"frequency_cm-1": 228, "symmetry": "Eg", "relative_intensity": null, "raman_active": true, "kinetic_energy": "Y 86%"}, {"frequency_cm-1": 228, "symmetry": "A1u", "relative_intensity": null, "raman_active": false, "kinetic_energy": "Y 70%, O 26%"}, {"frequency_cm-1": 251, "symmetry": "A1u", "relative_intensity": null, "raman_active": false, "kinetic_energy": "O 59%, Y 21%, S 20%", "motion": "shifts SO₄ groups"}, {"frequency_cm-1": 252, "symmetry": "A1g", "relative_intensity": null, "raman_active": true, "kinetic_energy": "O 51%, Y 42%", "motion": "stretches Y–O"}, {"frequency_cm-1": 255, "symmetry": "Eu (⊥ c)", "relative_intensity": 20, "raman_active": false, "kinetic_energy": "O 50%, Y 44%", "motion": "stretches Y–O"}, {"frequency_cm-1": 260, "symmetry": "A2u (∥ c)", "relative_intensity": 9, "raman_active": false, "kinetic_energy": "O 54%, Y 40%", "motion": "stretches Y–O"}, {"frequency_cm-1": 267, "symmetry": "Eg", "relative_intensity": null, "raman_active": true, "kinetic_energy": "O 55%, Y 36%", "motion": "stretches Y–O"}, {"frequency_cm-1": 273, "symmetry": "A2g", "relative_intensity": null, "raman_active": false, "kinetic_energy": "O 77%, S 23%", "motion": "shifts SO₄ groups"}, {"frequency_cm-1": 421, "symmetry": "Eu (⊥ c)", "relative_intensity": 0, "raman_active": false, "kinetic_energy": "O 100%", "motion": "bends SO₄ groups"}, {"frequency_cm-1": 432, "symmetry": "Eg", "relative_intensity": null, "raman_active": true, "kinetic_energy": "O 99%", "motion": "bends SO₄ groups"}, {"frequency_cm-1": 435, "symmetry": "Eu (⊥ c)", "relative_intensity": 0, "raman_active": false, "kinetic_energy": "O 99%", "motion": "bends SO₄ groups"}, {"frequency_cm-1": 436, "symmetry": "A1u", "relative_intensity": null, "raman_active": false, "kinetic_energy": "O 98%", "motion": "bends SO₄ groups"}, {"frequency_cm-1": 437, "symmetry": "A1g", "relative_intensity": null, "raman_active": true, "kinetic_energy": "O 99%", "motion": "bends SO₄ groups"}, {"frequency_cm-1": 440, "symmetry": "A1g", "relative_intensity": null, "raman_active": true, "kinetic_energy": "O 100%", "motion": "bends SO₄ groups"}, {"frequency_cm-1": 440, "symmetry": "A1u", "relative_intensity": null, "raman_active": false, "kinetic_energy": "O 98%", "motion": "bends SO₄ groups"}, {"frequency_cm-1": 443, "symmetry": "Eg", "relative_intensity": null, "raman_active": true, "kinetic_energy": "O 99%", "motion": "bends SO₄ groups"}, {"frequency_cm-1": 599, "symmetry": "Eu (⊥ c)", "relative_intensity": 0, "raman_active": false, "kinetic_energy": "O 67%, S 32%", "motion": "bends SO₄ groups"}, {"frequency_cm-1": 600, "symmetry": "A2u (∥ c)", "relative_intensity": 0, "raman_active": false, "kinetic_energy": "O 67%, S 31%", "motion": "bends SO₄ groups"}, {"frequency_cm-1": 603, "symmetry": "Eg", "relative_intensity": null, "raman_active": true, "kinetic_energy": "O 68%, S 32%", "motion": "bends SO₄ groups"}, {"frequency_cm-1": 607, "symmetry": "A2g", "relative_intensity": null, "raman_active": false, "kinetic_energy": "O 70%, S 30%", "motion": "bends SO₄ groups"}, {"frequency_cm-1": 609, "symmetry": "Eu (⊥ c)", "relative_intensity": 0, "raman_active": false, "kinetic_energy": "O 68%, S 30%", "motion": "bends SO₄ groups"}, {"frequency_cm-1": 615, "symmetry": "A1u", "relative_intensity": null, "raman_active": false, "kinetic_energy": "O 71%, S 29%", "motion": "bends SO₄ groups"}, {"frequency_cm-1": 617, "symmetry": "Eg", "relative_intensity": null, "raman_active": true, "kinetic_energy": "O 71%, S 26%", "motion": "bends SO₄ groups"}, {"frequency_cm-1": 618, "symmetry": "A1g", "relative_intensity": null, "raman_active": true, "kinetic_energy": "O 71%, S 27%", "motion": "bends SO₄ groups"}, {"frequency_cm-1": 646, "symmetry": "A2u (∥ c)", "relative_intensity": 1, "raman_active": false, "kinetic_energy": "O 70%, S 30%", "motion": "bends SO₄ groups"}, {"frequency_cm-1": 647, "symmetry": "Eg", "relative_intensity": null, "raman_active": true, "kinetic_energy": "O 72%, S 27%", "motion": "bends SO₄ groups"}, {"frequency_cm-1": 655, "symmetry": "Eu (⊥ c)", "relative_intensity": 0, "raman_active": false, "kinetic_energy": "O 74%, S 25%", "motion": "bends SO₄ groups"}, {"frequency_cm-1": 657, "symmetry": "A2g", "relative_intensity": null, "raman_active": false, "kinetic_energy": "O 74%, S 24%", "motion": "bends SO₄ groups"}, {"frequency_cm-1": 1072, "symmetry": "Eg", "relative_intensity": null, "raman_active": true, "kinetic_energy": "O 99%", "motion": "stretches S–O symmetrically"}, {"frequency_cm-1": 1072, "symmetry": "Eu (⊥ c)", "relative_intensity": 0, "raman_active": false, "kinetic_energy": "O 100%", "motion": "stretches S–O symmetrically"}, {"frequency_cm-1": 1073, "symmetry": "A1u", "relative_intensity": null, "raman_active": false, "kinetic_energy": "O 99%", "motion": "stretches S–O symmetrically"}, {"frequency_cm-1": 1081, "symmetry": "A1g", "relative_intensity": null, "raman_active": true, "kinetic_energy": "O 100%", "motion": "stretches S–O symmetrically"}, {"frequency_cm-1": 1110, "symmetry": "Eu (⊥ c)", "relative_intensity": 1, "raman_active": false, "kinetic_energy": "O 59%, S 41%", "motion": "stretches S–O antisymmetrically"}, {"frequency_cm-1": 1112, "symmetry": "Eg", "relative_intensity": null, "raman_active": true, "kinetic_energy": "O 58%, S 42%", "motion": "stretches S–O antisymmetrically"}, {"frequency_cm-1": 1117, "symmetry": "Eu (⊥ c)", "relative_intensity": 100, "raman_active": false, "kinetic_energy": "O 57%, S 43%", "motion": "stretches S–O antisymmetrically"}, {"frequency_cm-1": 1117, "symmetry": "A2u (∥ c)", "relative_intensity": 42, "raman_active": false, "kinetic_energy": "O 57%, S 43%", "motion": "stretches S–O antisymmetrically"}, {"frequency_cm-1": 1118, "symmetry": "Eg", "relative_intensity": null, "raman_active": true, "kinetic_energy": "O 59%, S 41%", "motion": "stretches S–O antisymmetrically"}, {"frequency_cm-1": 1131, "symmetry": "A1g", "relative_intensity": null, "raman_active": true, "kinetic_energy": "O 56%, S 44%", "motion": "stretches S–O antisymmetrically"}, {"frequency_cm-1": 1131, "symmetry": "Eg", "relative_intensity": null, "raman_active": true, "kinetic_energy": "O 56%, S 44%", "motion": "stretches S–O antisymmetrically"}, {"frequency_cm-1": 1133, "symmetry": "Eu (⊥ c)", "relative_intensity": 1, "raman_active": false, "kinetic_energy": "O 57%, S 43%", "motion": "stretches S–O antisymmetrically"}, {"frequency_cm-1": 1135, "symmetry": "A2g", "relative_intensity": null, "raman_active": false, "kinetic_energy": "O 57%, S 43%", "motion": "stretches S–O antisymmetrically"}, {"frequency_cm-1": 1237, "symmetry": "A2u (∥ c)", "relative_intensity": 4, "raman_active": false, "kinetic_energy": "O 61%, S 39%", "motion": "stretches S–O antisymmetrically"}, {"frequency_cm-1": 1260, "symmetry": "A1u", "relative_intensity": null, "raman_active": false, "kinetic_energy": "O 60%, S 40%", "motion": "stretches S–O antisymmetrically"}, {"frequency_cm-1": 1264, "symmetry": "A2g", "relative_intensity": null, "raman_active": false, "kinetic_energy": "O 59%, S 41%", "motion": "stretches S–O antisymmetrically"}]}, "ground_state": {"method": "r²SCAN", "program": "dft", "energy_above_hull_meV_per_atom": 0, "magnetic_order": "none"}, "notes_on_the_results": {"notes": ["The Born charges, as means over directions and each element's atoms, are 4.19 for Y, 4.07 for S and −1.72 for O. A line's dipole needn't follow from the mean Born charges, since their principal values run from −3.47 to −0.84 for O.", "The lowest vibration at Γ, at 28 cm⁻¹, is too near zero to tell whether the crystal would distort."]}, "run_times": {"this_property": ["r²SCAN DFPT Γ-point phonons, permittivity and Born charges with their ground state (34 atoms, 16 k-points, further k-points of its own for the field's response): 75 s on 16 vCPUs (AMD EPYC)."]}}